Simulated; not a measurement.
{"property": "binding energies and charge levels of a defect pair", "host": "4H-SiC", "formula": "SiC", "space_group": "P6_3mc", "defect": "P on a site of Si next to an interstitial N", "symbol": "P_Si–N_i", "method": "The defects' values and the gaps are calculated by DFT, and not measured. The main ones are the hybrid HSE06's, with r²SCAN's beside them where those were obtained. The program is the DFT code, a plane-wave PAW code, at 420 eV, with one mean-value k-point in each supercell. In every functional the cell is held at r²SCAN's lattice, and the host's sites and the distances between them are r²SCAN's. At each charge r²SCAN relaxed many starts in the small cell (sites, bonds made or broken, spins and random moves), and the best of those in the main cell. HSE06 then relaxed the best few at the charges that might be stable, with further starts where a carrier might settle on one atom. In the main cell the lowest states' energies add r²SCAN's change from that k-point to a 2×2×2 mesh. Charged cells have Kumagai and Oba's correction (Phys. Rev. B 89, 195205), by our own code, with the static permittivity. Band edges are the perfect crystal's in the same functional, a hybrid's from a coarse mesh plus r²SCAN's change to a fine one, and they aren't shifted to the measured gap. As a check of the size, r²SCAN's lowest structures were relaxed again in the large cell. There is no spin–orbit coupling, dispersion term or vibrational energy. Each run's spin is collinear and fixed. Open shells with no net spin were tried only on dangling bonds in a covalent crystal, or where some moments had turned over by themselves. Holes on separate anions were mostly tried only with parallel spins, so their net spin is undecided.", "known_error": "Against 60 measured levels of pairs, most of them in Si and none a deep one in an oxide, this method's HSE06 missed by 0.09 eV on average and by at most 0.42, so close levels or spins may be in the wrong order, and 14 of the 60 came out metastable or at or beyond a band's edge. Against 18 measured binding energies HSE06 missed by 0.21 eV on average and by at most 0.74, nearly always binding too strongly. Other functionals' values weren't checked against measurements. Levels in wide-gap oxides and nitrides are probably less sure, since they move with the share of exact exchange. The large cell moved about 95% of r²SCAN's levels and bindings by 0.09 eV or less, though it tends to move a layered host's further. Searching 61 defects again, with three times the random moves, found a lower state in HSE06 for 5 of them, by 0.2 to 0.5 eV, and at 7 of 183 stable charges.", "definitions": "The two parts are nearest neighbours of their kinds of site, and an interstitial lies beside its partner or on an atom beside it. A binding energy is the separate parts' energy less the pair's, so it's positive where they attract. At a fixed charge the parts share it in the cheapest way that their counted states allow, which may leave a hole (h⁺) or an electron (e⁻) to the crystal. At a given Fermi level each has its own stable charge, and electrons come and go at that level. A neutral defect is the lowest of its neutral state and its charged ones with their carriers given to the crystal, at the band's edge or self-trapped. Each charge has the lowest sites, shape and spin that were found for it, so a level may join states on unlike sites. Levels are thermodynamic. Stable charges, structures and unlabelled values are HSE06's. A level at or just beyond an edge is of a localised state, and may lie inside the real gap, above all where HSE06's is too narrow. Another functional's values are for the same charges, from its own valence band, and may lie outside its own gap. They're left out where no such state was obtained in it, or its lowest isn't counted. A state isn't counted if a carrier has over 30% of its weight spread on the far half of the atoms, so shallow, hydrogen-like levels are missing, and such a donor or acceptor shows as charged across the gap. Nor is one in which the host breaks down at an extreme charge, by joining its anions with more holes than the parts bring or by further atoms leaving their sites, though most that have a milder charge's shape do count, as do most pairs with v_O at +2. Such states weren't searched in full. A state's energy is its cell's less the perfect cell's, with its electrons exchanged at the valence band's top and no reservoir for its atoms. Its nearest atoms are in Å from its middle. An atom's moment is the spin in its share of the cell, which can be a neighbour's dangling bond's. A small v is a vacancy.", "notes_with_values_in_HSE06_unless_they_name_another_method": ["Some of these results are doubtful; see the notes after them."], "band_gap_eV": {"HSE06": 3.14, "r2SCAN": 2.6}, "binding_energies": {"at_fixed_charge": [{"reaction": "P_Si(+1) + N_i(+1) → P_Si–N_i(+2)", "binding_eV": {"HSE06": -0.25, "r2SCAN": -0.22, "r2SCAN_in_the_large_cell": -0.21}}, {"reaction": "P_Si(+1) + N_i(0) → P_Si–N_i(+1)", "binding_eV": {"HSE06": 0.5, "r2SCAN": 0.51, "r2SCAN_in_the_large_cell": 0.5}}, {"reaction": "P_Si(+1) + N_i(-1) → P_Si–N_i(0)", "binding_eV": {"HSE06": 1.03, "r2SCAN": 1.0, "r2SCAN_in_the_large_cell": 0.95}}], "by_fermi_level_in_HSE06": [{"fermi_level": "the valence band's top", "reaction": "P_Si(+1) + N_i(+2) + e⁻ → P_Si–N_i(+2)", "binding_eV": {"HSE06": -0.37}}, {"fermi_level": "mid-gap", "reaction": "P_Si(+1) + N_i(0) + e⁻ → P_Si–N_i(0)", "binding_eV": {"HSE06": 0.55}}, {"fermi_level": "the conduction band's bottom", "reaction": "P_Si(+1) + N_i(-1) → P_Si–N_i(0)", "binding_eV": {"HSE06": 1.03}}], "between_neutral_defects_in_HSE06": {"binding_eV": {"HSE06": 2.12}, "with_their_carriers_in_the_crystal": ["P_Si(+1)"]}}, "stable_charges_in_HSE06": [2, 1, 0], "charge_transition_levels": [{"transition": "(+2/+1)", "above_valence_band_eV": {"HSE06": 0.21, "r2SCAN": -0.15, "r2SCAN_in_the_large_cell": -0.16}, "below_conduction_band_in_HSE06_eV": 2.93}, {"transition": "(+1/0)", "above_valence_band_eV": {"HSE06": 1.52, "r2SCAN": 1.22, "r2SCAN_in_the_large_cell": 1.22}, "below_conduction_band_in_HSE06_eV": 1.62}], "parts_alone": {"P_Si": {"stable_charges_in_HSE06": [1], "charge_transition_levels": []}, "N_i": {"stable_charges_in_HSE06": [2, 1, 0, -1], "charge_transition_levels": [{"transition": "(+2/+1)", "above_valence_band_eV": {"HSE06": 0.12, "r2SCAN": -0.16, "r2SCAN_in_the_large_cell": -0.16}, "below_conduction_band_in_HSE06_eV": 3.02}, {"transition": "(+1/0)", "above_valence_band_eV": {"HSE06": 0.96, "r2SCAN": 0.57, "r2SCAN_in_the_large_cell": 0.55}, "below_conduction_band_in_HSE06_eV": 2.18}, {"transition": "(0/-1)", "above_valence_band_eV": {"HSE06": 2.05, "r2SCAN": 1.71, "r2SCAN_in_the_large_cell": 1.68}, "below_conduction_band_in_HSE06_eV": 1.09}]}}, "states": [{"method": "HSE06, with r²SCAN's change to the finer mesh in its energy", "charge": 4, "stable_for_fermi_levels_eV": null, "net_spin_μB": 0, "structure": "One P lies 0.34 Å from a 4-fold site of Si, with 4 C at 1.76 to 1.88 Å. One N lies 0.66 Å from a 4-fold site of C, with 1 C at 1.22 Å and 2 Si at 1.89 to 1.92 Å. Those two atoms are 2.68 Å apart. Of the host's other atoms, these have drawn apart: Si–C from 1.89 to 2.59 Å and Si–C from 1.89 to 2.63 Å.", "energy_eV": {"HSE06": -499.014}, "of_which_Kumagai_Oba_correction_eV": 2.776}, {"method": "HSE06, with r²SCAN's change to the finer mesh in its energy", "charge": 3, "stable_for_fermi_levels_eV": null, "net_spin_μB": 1, "structure": "One N lies 0.67 Å from a 4-fold site of C, with 1 C at 1.26 Å and 2 Si at 1.86 Å. One P lies on a 4-fold site of Si, with 4 C at 1.77 to 1.83 Å. Those two atoms are 2.63 Å apart. Of the host's other atoms, these have drawn apart: Si–C from 1.89 to 2.59 Å and Si–C from 1.89 to 2.59 Å. Its largest moments, in μB, are 0.45 on N and 0.10 on C.", "energy_eV": {"HSE06": -500.298}, "of_which_Kumagai_Oba_correction_eV": 1.678}, {"method": "HSE06, with r²SCAN's change to the finer mesh in its energy", "charge": 2, "stable_for_fermi_levels_eV": [0.0, 0.21], "net_spin_μB": 0, "structure": "One N lies 0.69 Å from a 4-fold site of C, with 1 C at 1.29 Å and 2 Si at 1.76 to 1.79 Å. One P lies on a 4-fold site of Si, with 4 C at 1.78 to 1.80 Å. Those two atoms are 2.59 Å apart. Of the host's other atoms, these have drawn apart: Si–C from 1.89 to 2.56 Å and C–Si from 1.88 to 2.53 Å.", "energy_eV": {"HSE06": -500.984}, "of_which_Kumagai_Oba_correction_eV": 0.798, "nearest_atoms": ["N 0.82 0.81 -0.59", "P -0.82 -0.81 0.59", "C 0.82 -0.22 0.20", "Si 0.87 0.39 -2.29", "C -0.70 -2.44 -0.13", "C -0.70 -0.67 2.36", "Si 0.89 2.30 0.42", "C -2.12 0.21 -0.12", "C 0.88 2.15 -2.79", "Si 2.55 -0.78 0.61"], "next_state_found": {"method": "HSE06, with r²SCAN's change to the finer mesh in its energy", "higher_by_eV": {"HSE06": 0.15}, "net_spin_μB": 0, "structure": "One N lies 0.71 Å from a 4-fold site of C, with 1 C at 1.30 Å and 2 Si at 1.79 Å. One P lies on a 4-fold site of Si, with 4 C at 1.78 to 1.82 Å. Those two atoms are 2.56 Å apart. Of the host's other atoms, these have drawn apart: Si–C from 1.89 to 2.55 Å and Si–C from 1.89 to 2.54 Å."}}, {"method": "HSE06, with r²SCAN's change to the finer mesh in its energy", "charge": 1, "stable_for_fermi_levels_eV": [0.21, 1.52], "net_spin_μB": 1, "structure": "One N lies 0.75 Å from a 4-fold site of C, with 1 C at 1.36 Å and 2 Si at 1.70 to 1.72 Å. One P lies on a 4-fold site of Si, with 4 C at 1.73 to 1.82 Å. Those two atoms are 2.61 Å apart. Of the host's other atoms, these have drawn apart: Si–C from 1.89 to 2.50 Å and C–Si from 1.88 to 2.53 Å. Its largest moments, in μB, are 0.65 on C.", "energy_eV": {"HSE06": -500.776}, "of_which_Kumagai_Oba_correction_eV": 0.226, "nearest_atoms": ["N 0.81 0.83 -0.60", "P -0.81 -0.83 0.60", "C 0.78 -0.28 0.18", "Si 0.85 0.38 -2.24", "Si 0.85 2.24 0.40", "C -0.75 -2.48 -0.10", "C -0.75 -0.71 2.39", "C -2.15 0.18 -0.10", "C 0.85 2.13 -2.79", "Si 2.47 -0.82 0.60"], "next_state_found": {"method": "HSE06, with r²SCAN's change to the finer mesh in its energy", "higher_by_eV": {"HSE06": 0.09}, "net_spin_μB": 1, "structure": "One P lies on a 4-fold site of Si, with 4 C at 1.74 to 1.83 Å. One N lies 0.73 Å from a 4-fold site of C, with 1 C at 1.36 Å and 2 Si at 1.72 Å. Those two atoms are 2.67 Å apart. Of the host's other atoms, these have drawn apart: Si–C from 1.88 to 2.53 Å and C–Si from 1.88 to 2.52 Å. Its largest moments, in μB, are 0.64 on C."}}, {"method": "HSE06, with r²SCAN's change to the finer mesh in its energy", "charge": 0, "stable_for_fermi_levels_eV": [1.52, 3.14], "net_spin_μB": 0, "structure": "One N lies between the sites, with 1 C at 1.41 Å, 1 P at 1.56 Å and 1 Si at 1.98 Å. One P lies 0.39 Å from a 4-fold site of Si, with 1 N at 1.56 Å and 3 C at 1.79 to 1.81 Å. Those two atoms are 1.56 Å apart.", "energy_eV": {"HSE06": -499.256}, "of_which_Kumagai_Oba_correction_eV": 0, "nearest_atoms": ["N 0.00 0.78 0.05", "P 0.00 -0.78 -0.05", "C 0.02 1.75 -0.98", "C 1.50 -1.39 -0.84", "C -1.49 -1.40 -0.84", "C 0.01 -0.72 1.76", "Si 0.01 1.24 1.97", "Si -1.58 2.38 -0.27", "Si 1.61 2.39 -0.28"], "next_state_found": {"method": "HSE06, with r²SCAN's change to the finer mesh in its energy", "higher_by_eV": {"HSE06": 0.12}, "net_spin_μB": 0, "structure": "One P lies 0.34 Å from a 4-fold site of Si, with 1 N at 1.55 Å and 3 C at 1.80 to 1.81 Å. One N lies 0.95 Å from a 4-fold site of C, with 1 C at 1.41 Å, 1 P at 1.55 Å and 1 Si at 1.83 Å. Those two atoms are 1.55 Å apart."}}, {"method": "HSE06, with r²SCAN's change to the finer mesh in its energy", "charge": -1, "stable_for_fermi_levels_eV": null, "net_spin_μB": 1, "structure": "One N lies between the sites, with 1 C at 1.42 Å, 1 P at 1.60 Å and 1 Si at 1.95 Å. One P lies 0.50 Å from a 4-fold site of Si, with 1 N at 1.60 Å and 3 C at 1.82 to 1.84 Å. Those two atoms are 1.60 Å apart. Its largest moments, in μB, are 0.22 on P.", "energy_eV": {"HSE06": -495.883}, "of_which_Kumagai_Oba_correction_eV": 0.091}, {"method": "HSE06, with r²SCAN's change to the finer mesh in its energy", "charge": -2, "stable_for_fermi_levels_eV": null, "net_spin_μB": 0, "structure": "One P lies 0.55 Å from a 4-fold site of Si, with 1 N at 1.63 Å and 3 C at 1.87 to 1.88 Å. One N lies between the sites, with 1 C at 1.42 Å, 1 P at 1.63 Å and 1 Si at 1.82 Å. Those two atoms are 1.63 Å apart.", "energy_eV": {"HSE06": -492.247}, "of_which_Kumagai_Oba_correction_eV": 0.507}], "search": {"charges_tried": [-2, -1, 0, 1, 2, 3, 4], "r2SCAN_relaxations_in_the_small_cell": 465, "r2SCAN_relaxations_in_the_main_cell": 53, "HSE06_relaxations": 29}, "host_crystal": {"lattice": "relaxed in r²SCAN", "primitive_cell_Å": ["3.0775 0.0000 0.0000", "-1.5388 2.6652 0.0000", "0.0000 0.0000 10.0765"], "atoms_Å": ["Si 0.0000 0.0000 10.0762", "Si 0.0000 0.0000 5.0380", "Si 0.0000 1.7768 2.5194", "Si 1.5388 0.8884 7.5577", "C 0.0000 0.0000 1.8885", "C 0.0000 0.0000 6.9268", "C 0.0000 1.7768 4.4143", "C 1.5388 0.8884 9.4526"], "static_permittivity_in_r2SCAN_xx_yy_zz": [9.7, 9.7, 10.4], "supercells": {"small": {"atoms": 96, "nearest_image_Å": 10.7}, "main": {"atoms": 160, "nearest_image_Å": 12.3, "matrix": [[0, 4, 0], [2, -1, -1], [-5, -2, 0]], "k_point": [0.188, 0.145, 0.25]}, "large": {"atoms": 320, "nearest_image_Å": 15.9}}}, "notes_on_the_results": {"notes_with_values_in_HSE06_unless_they_name_another_method": ["In r²SCAN, at some Fermi levels, the atoms of N_i are lower as another defect of charge +3, which isn't counted. There: One N lies on a 4-fold site of C, with 4 Si at 1.82 to 1.93 Å. One C lies 0.66 Å from a 4-fold site of C, with 1 C at 1.26 Å and 2 Si at 1.88 Å. Those two atoms are 3.87 Å apart. Of the host's other atoms, these have drawn apart: Si–C from 1.88 to 2.61 Å and Si–C from 1.88 to 2.61 Å."]}, "run_times": ["search of many r²SCAN relaxations, four at a time, in the small cell, 11 runs (96 to 97 atoms): 518 to 1,687 s each on 16 vCPUs (AMD EPYC, Intel Xeon).", "r²SCAN relaxation, in the main cell, 54 runs: 28 to 127 s each on 8 vCPUs (AMD EPYC, Intel Xeon).", "HSE06 band edges, in the primitive cell (8 atoms): 8 s on 32 vCPUs (AMD EPYC).", "r²SCAN band edges, in the primitive cell, 2 runs (8 atoms): 6 to 10 s each on 32 vCPUs (AMD EPYC).", "HSE06 relaxation, in the main cell, 30 runs: 5 to 17 s each on one H100.", "r²SCAN single point, in the main cell on 2×2×2 k-points, 38 runs: 22 to 91 s each on 16 vCPUs (AMD EPYC, Intel Xeon).", "r²SCAN single point, in the main cell, 17 runs: 20 to 49 s each on 8 vCPUs (AMD EPYC, Intel Xeon).", "r²SCAN relaxation, in the large cell: 31 s on 32 vCPUs (AMD EPYC).", "r²SCAN relaxation, in the large cell, 3 runs: 5 to 6 s each on one H100."]}